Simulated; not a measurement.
{"material": "HfRu on Si(001)", "family": "metallic compounds on silicon and germanium", "design": {"semiconductor": "Si", "face": "(001)", "contact": "HfRu"}, "name": "HfRu on Si(001)", "semiconductor": "Si", "semiconductor_face": "(001)", "contact": "HfRu", "contact_structure": "relaxed from COD 1538250", "contact_space_group": "Pm-3m", "spin": "none, so any magnetic order is left out", "terminating_element": null, "segregated_element": null, "method": "Periodic cells of alternating semiconductor and contact, each with two interfaces and its own orientation of the contact, which takes the strain. The learned potential PET-MAD chose each cell's endings and arrangement. Our DFT code then relaxed all but the semiconductor's middle in r²SCAN (PAW, 480 eV). A barrier joins r²SCAN's Fermi level to the bulk's HSE06 band edges through the electrostatic potential in that middle, with spin–orbit coupling in the valence edge. It and the interface energy are means of the cell's two interfaces. The interface energy is against the bulk semiconductor and the strained contact, whose strain energy is the learned potential's, at the chemical potentials given, which are in the middle of any range that is left free, and against the pure element for any added atoms. That with no reservoir has each cell at the potentials that favour it least, of those that the two crystals allow. A relaxation has settled once its forces are under 0.12 eV/Å and the next step promises under 0.03 eV, or once they are under 0.35 eV/Å and two steps have gained under 0.03 eV.", "check_against_measurements": {"summary": "This method failed its comparison with measurements on such contacts. Against published barriers of 12 compound contacts on Si and Ge, half of them sputtered nitrides and most with one reading, it was 0.30 eV off (root mean square). The difference between two contacts was 0.36 eV off, which is worse than the 0.26 eV of predicting none, and had the right sign in only 7 of 18 pairs that differ by 0.2 eV or more. Three of the nitrides, including the worst miss, had an amorphous layer at the interface, which the calculation lacks, but it fails without them too. SiGe and interface energies are unchecked. So these values are this method's, and aren't known to be a real contact's.", "properties": {}}, "notes": ["every interface is clean and at 0 K; the search lets the outer 3 to 4 Å of each crystal mix, which for a reactive metal can take up most or all of the contact, as that may be only 11 Å thick", "the search is short and can miss the lowest arrangement, and the barriers have no image lowering or band bending", "the k-mesh is shifted to leave out the zone's centre, so states at a band's very edge aren't sampled; a negative barrier means that the Fermi level lies in the band, and its size is rough", "VASP supplied the band edges' small steps from the k-mesh to the true extrema, and the spin–orbit shift"], "caution": "Some of these results are doubtful; see the notes after them.", "electron_barrier_eV": 0.26, "hole_barrier_eV": 0.86, "hse06_band_gap_eV": 1.12, "interface_energy_J_per_m2": 0.55, "interface_energy_with_no_reservoir_J_per_m2": 0.78, "values_are": "means over the cells", "cells_without_a_result": 0, "barrier_standard_error_eV": 0.14, "barrier_standard_error_is": "from the 0.14 eV by which such a contact's cells usually scatter", "chemical_potentials_against_the_elements_eV": {"Si": 0.0, "Hf": -0.86, "Ru": -0.86}, "cells": [{"contact_face": "(111)", "contact_strains_percent": [1.0, -2.8], "area_angstrom2": 88.8, "formula": "Hf32Ru35Si106", "electron_barrier_eV": 0.26, "hole_barrier_eV": 0.86, "interface_energy_J_per_m2": 0.55, "k_mesh": [4, 2, 1], "largest_force_eV_per_angstrom": 0.07, "relaxation_settled": true, "thickest_mixed_layer_angstrom": 1.7, "contact_atoms": 67, "contact_atoms_over_3.6_angstrom_from_the_semiconductors": 35, "structure_from_the_learned_potential": {"lattice_angstrom": [[-7.693, 0.0, 0.0], [-3.846, -11.539, 0.0], [2.838, 0.871, 36.234]], "species": ["Hf", "Hf", "Hf", "Hf", "Hf", "Ru", "Ru", "Ru", "Ru", "Ru", "Hf", "Hf", "Hf", "Hf", "Hf", "Ru", "Ru", "Ru", "Ru", "Ru", "Si", "Si", "Si", "Si", "Si", "Hf", "Si", "Si", "Si", "Si", "Si", "Si", "Si", "Si", "Si", "Si", "Si", "Si", "Si", "Si", "Si", "Si", "Si", "Si", "Si", "Si", "Si", "Si", "Si", "Si", "Si", "Si", "Si", "Si", "Si", "Si", "Si", "Si", "Si", "Si", "Si", "Si", "Si", "Si", "Si", "Si", "Si", "Si", "Si", "Si", "Si", "Si", "Si", "Si", "Si", "Si", "Si", "Si", "Si", "Si", "Si", "Si", "Si", "Si", "Si", "Si", "Si", "Si", "Si", "Si", "Si", "Si", "Si", "Si", "Si", "Si", "Si", "Si", "Si", "Si", "Si", "Si", "Si", "Si", "Si", "Si", "Si", "Si", "Si", "Si", "Si", "Si", "Si", "Si", "Si", "Si", "Si", "Si", "Si", "Si", "Si", "Si", "Hf", "Si", "Si", "Si", "Si", "Si", "Ru", "Ru", "Ru", "Ru", "Ru", "Hf", "Hf", "Hf", "Hf", "Hf", "Ru", "Ru", "Ru", "Ru", "Ru", "Hf", "Hf", "Hf", "Hf", "Hf", "Ru", "Ru", "Ru", "Ru", "Ru", "Hf", "Hf", "Hf", "Hf", "Hf", "Ru", "Ru", "Ru", "Ru", "Ru", "Hf", "Hf", "Hf", "Hf", "Hf", "Ru", "Ru", "Ru", "Ru", "Ru"], "cartesian_positions_angstrom": [[-7.213, -2.147, -15.319], [-7.197, -11.391, -15.276], [-3.341, -4.483, -15.276], [-7.23, -6.814, -15.256], [-3.37, -9.084, -15.255], [-4.643, -2.145, -14.416], [-8.491, -4.467, -14.33], [-4.642, -11.391, -14.316], [-8.501, -9.078, -14.295], [-4.647, -6.827, -14.291], [-5.913, -4.519, -13.434], [-2.067, -2.165, -13.279], [-9.731, -11.383, -13.266], [-5.985, -9.139, -13.215], [-9.815, -6.707, -13.196], [-7.171, -2.187, -12.542], [-3.354, -9.114, -12.521], [-7.17, -6.758, -12.472], [-3.385, -4.377, -12.476], [-7.174, -11.488, -12.366], [-4.623, -2.246, -12.087], [-8.598, -8.84, -11.9], [-4.636, -11.43, -11.919], [-8.47, -4.304, -11.897], [-4.722, -7.08, -11.862], [-5.987, -3.814, -10.455], [-3.798, -5.565, -10.336], [-3.776, -9.844, -10.267], [-7.773, -5.925, -10.276], [-7.669, -1.471, -10.254], [-7.633, -10.195, -10.198], [-3.766, -1.182, -10.154], [-5.72, -9.659, -8.916], [-1.876, -1.863, -8.908], [-9.574, -9.767, -8.849], [-1.962, -5.86, -8.882], [-5.734, -1.667, -8.818], [-5.761, -5.804, -8.824], [-1.926, -3.855, -7.588], [-9.62, -7.772, -7.536], [-5.777, -3.776, -7.52], [-5.762, -7.747, -7.514], [-5.735, -11.534, -7.47], [-9.62, -11.489, -7.294], [-7.702, -7.7, -6.147], [-7.719, -3.832, -6.16], [-3.834, -7.71, -6.14], [-3.827, -3.835, -6.166], [-3.793, 0.002, -6.08], [-0.031, 0.002, -6.056], [-7.693, -5.77, -4.76], [-7.693, -1.923, -4.76], [-3.846, -5.77, -4.76], [-3.846, -1.923, -4.76], [-7.693, -9.616, -4.76], [-3.846, -9.616, -4.76], [-5.77, -9.616, -3.4], [-5.77, -5.77, -3.4], [-9.616, -9.616, -3.4], [-1.923, -5.77, -3.4], [-1.923, -1.923, -3.4], [-5.77, -1.923, -3.4], [-5.77, -7.693, -2.04], [-5.77, -3.846, -2.04], [-9.616, -7.693, -2.04], [-1.923, -3.846, -2.04], [-1.923, 0.0, -2.04], [-5.77, 0.0, -2.04], [0.0, 0.0, -0.68], [-3.846, -7.693, -0.68], [-3.846, 0.0, -0.68], [-7.693, -7.693, -0.68], [-7.693, -3.846, -0.68], [-3.846, -3.846, -0.68], [-3.846, -9.616, 0.68], [-3.846, -5.77, 0.68], [-7.693, -9.616, 0.68], [-7.693, -5.77, 0.68], [-7.693, -1.923, 0.68], [-3.846, -1.923, 0.68], [-5.77, -1.923, 2.04], [-9.616, -9.616, 2.04], [-1.923, -1.923, 2.04], [-5.77, -9.616, 2.04], [-5.77, -5.77, 2.04], [-1.923, -5.77, 2.04], [-5.77, 0.0, 3.4], [-9.616, -7.693, 3.4], [-1.923, 0.0, 3.4], [-5.77, -7.693, 3.4], [-5.77, -3.846, 3.4], [-1.923, -3.846, 3.4], [-3.846, -3.846, 4.76], [-3.846, 0.0, 4.76], [-7.693, -3.846, 4.76], [0.0, 0.0, 4.76], [-3.846, -7.693, 4.76], [-7.693, -7.693, 4.76], [-3.868, -1.934, 6.166], [-7.705, -9.598, 6.14], [-7.666, -1.937, 6.159], [-3.837, -9.608, 6.148], [-3.899, -5.772, 6.077], [-7.66, -5.772, 6.055], [-9.612, -5.82, 7.289], [-5.801, -5.778, 7.467], [-5.778, -9.558, 7.515], [-1.916, -1.993, 7.517], [-9.611, -9.535, 7.536], [-5.769, -1.917, 7.589], [-5.777, -11.507, 8.821], [-1.96, -4.101, 8.812], [-9.577, -11.45, 8.878], [-9.663, -7.539, 8.844], [-5.819, -3.914, 8.907], [-5.82, -7.648, 8.917], [-3.924, -4.59, 10.149], [-3.907, -7.115, 10.196], [-7.721, -4.318, 10.248], [-11.457, -11.382, 10.272], [-7.768, -7.436, 10.26], [-3.896, -0.208, 10.333], [-1.704, -1.956, 10.45], [-6.807, -10.228, 11.855], [-6.912, -1.47, 11.891], [-6.886, -5.881, 11.922], [-2.932, -8.471, 11.897], [-3.056, -3.533, 12.08], [-4.352, -5.828, 12.365], [-4.297, -1.401, 12.47], [-4.361, -10.556, 12.473], [-8.204, -3.591, 12.538], [-8.177, -8.201, 12.517], [-9.407, -10.61, 13.185], [-5.545, -8.178, 13.213], [-9.489, -5.932, 13.261], [-5.614, -3.607, 13.275], [-1.772, -1.259, 13.427], [-6.887, -10.488, 14.288], [-3.03, -8.238, 14.291], [-6.889, -5.922, 14.316], [-6.89, -1.306, 14.326], [-3.042, -3.63, 14.411], [-8.159, -8.231, 15.25], [-4.3, -10.504, 15.253], [-4.342, -1.292, 15.27], [-4.332, -5.924, 15.273], [-8.163, -3.628, 15.315], [-9.454, -10.525, 16.175], [-5.604, -8.217, 16.182], [-9.466, -5.931, 16.196], [-5.614, -3.615, 16.212], [-1.771, -1.29, 16.213], [-3.063, -3.614, 17.194], [-6.901, -1.29, 17.172], [-6.901, -10.519, 17.16], [-3.054, -8.22, 17.171], [-6.907, -5.929, 17.179], [-4.35, -1.29, 18.107], [-4.343, -10.52, 18.107], [-8.193, -8.222, 18.115], [-4.351, -5.924, 18.122], [-8.19, -3.615, 18.123], [-9.486, -5.925, 19.07], [-5.638, -3.614, 19.058], [-1.784, -1.29, 19.036], [-9.479, -10.515, 19.051], [-5.639, -8.224, 19.06], [-3.077, -3.615, 20.016], [-6.927, -1.288, 20.018], [-6.92, -10.513, 20.034], [-3.089, -8.226, 20.048], [-6.932, -5.918, 20.055]]}, "structure_relaxed_in_r2scan": {"lattice_angstrom": [[-7.693, 0.0, 0.0], [-3.846, -11.539, 0.0], [2.838, 0.918, 36.223]], "species": ["Hf", "Hf", "Hf", "Hf", "Hf", "Ru", "Ru", "Ru", "Ru", "Ru", "Hf", "Hf", "Hf", "Hf", "Hf", "Ru", "Ru", "Ru", "Ru", "Ru", "Si", "Si", "Si", "Si", "Si", "Hf", "Si", "Si", "Si", "Si", "Si", "Si", "Si", "Si", "Si", "Si", "Si", "Si", "Si", "Si", "Si", "Si", "Si", "Si", "Si", "Si", "Si", "Si", "Si", "Si", "Si", "Si", "Si", "Si", "Si", "Si", "Si", "Si", "Si", "Si", "Si", "Si", "Si", "Si", "Si", "Si", "Si", "Si", "Si", "Si", "Si", "Si", "Si", "Si", "Si", "Si", "Si", "Si", "Si", "Si", "Si", "Si", "Si", "Si", "Si", "Si", "Si", "Si", "Si", "Si", "Si", "Si", "Si", "Si", "Si", "Si", "Si", "Si", "Si", "Si", "Si", "Si", "Si", "Si", "Si", "Si", "Si", "Si", "Si", "Si", "Si", "Si", "Si", "Si", "Si", "Si", "Si", "Si", "Si", "Si", "Si", "Si", "Hf", "Si", "Si", "Si", "Si", "Si", "Ru", "Ru", "Ru", "Ru", "Ru", "Hf", "Hf", "Hf", "Hf", "Hf", "Ru", "Ru", "Ru", "Ru", "Ru", "Hf", "Hf", "Hf", "Hf", "Hf", "Ru", "Ru", "Ru", "Ru", "Ru", "Hf", "Hf", "Hf", "Hf", "Hf", "Ru", "Ru", "Ru", "Ru", "Ru", "Hf", "Hf", "Hf", "Hf", "Hf", "Ru", "Ru", "Ru", "Ru", "Ru"], "cartesian_positions_angstrom": [[-7.206, -2.189, -15.338], [-7.203, -11.422, -15.298], [-3.34, -4.515, -15.29], [-7.222, -6.835, -15.279], [-3.364, -9.105, -15.289], [-4.63, -2.188, -14.446], [-8.493, -4.485, -14.356], [-4.641, -11.432, -14.376], [-8.496, -9.108, -14.349], [-4.644, -6.853, -14.324], [-5.908, -4.552, -13.424], [-2.054, -2.185, -13.308], [-9.72, -11.418, -13.319], [-5.986, -9.179, -13.272], [-9.803, -6.73, -13.219], [-7.173, -2.211, -12.51], [-3.343, -9.166, -12.52], [-7.147, -6.835, -12.481], [-3.36, -4.386, -12.476], [-7.143, -11.544, -12.316], [-4.589, -2.212, -12.101], [-8.596, -8.913, -11.923], [-4.63, -11.436, -11.987], [-8.466, -4.29, -11.892], [-4.72, -7.157, -11.852], [-5.924, -3.716, -10.446], [-3.81, -5.612, -10.362], [-3.735, -9.923, -10.254], [-7.724, -5.899, -10.309], [-7.672, -1.39, -10.238], [-7.64, -10.199, -10.2], [-3.818, -1.219, -10.135], [-5.71, -9.655, -8.941], [-1.896, -1.869, -8.915], [-9.545, -9.759, -8.828], [-1.942, -5.86, -8.913], [-5.754, -1.651, -8.742], [-5.744, -5.785, -8.846], [-1.92, -3.863, -7.597], [-9.618, -7.754, -7.541], [-5.785, -3.785, -7.501], [-5.761, -7.743, -7.529], [-5.748, -11.528, -7.485], [-9.636, -11.453, -7.257], [-7.7, -7.698, -6.152], [-7.726, -3.833, -6.156], [-3.834, -7.708, -6.147], [-3.82, -3.835, -6.168], [-3.79, 0.002, -6.076], [-0.057, 0.002, -6.051], [-7.693, -5.77, -4.76], [-7.693, -1.923, -4.76], [-3.846, -5.77, -4.76], [-3.846, -1.923, -4.76], [-7.693, -9.616, -4.76], [-3.846, -9.616, -4.76], [-5.77, -9.616, -3.4], [-5.77, -5.77, -3.4], [-9.616, -9.616, -3.4], [-1.923, -5.77, -3.4], [-1.923, -1.923, -3.4], [-5.77, -1.923, -3.4], [-5.77, -7.693, -2.04], [-5.77, -3.846, -2.04], [-9.616, -7.693, -2.04], [-1.923, -3.846, -2.04], [-1.923, 0.0, -2.04], [-5.77, 0.0, -2.04], [0.0, 0.0, -0.68], [-3.846, -7.693, -0.68], [-3.846, 0.0, -0.68], [-7.693, -7.693, -0.68], [-7.693, -3.846, -0.68], [-3.846, -3.846, -0.68], [-3.846, -9.616, 0.68], [-3.846, -5.77, 0.68], [-7.693, -9.616, 0.68], [-7.693, -5.77, 0.68], [-7.693, -1.923, 0.68], [-3.846, -1.923, 0.68], [-5.77, -1.923, 2.04], [-9.616, -9.616, 2.04], [-1.923, -1.923, 2.04], [-5.77, -9.616, 2.04], [-5.77, -5.77, 2.04], [-1.923, -5.77, 2.04], [-5.77, 0.0, 3.4], [-9.616, -7.693, 3.4], [-1.923, 0.0, 3.4], [-5.77, -7.693, 3.4], [-5.77, -3.846, 3.4], [-1.923, -3.846, 3.4], [-3.846, -3.846, 4.76], [-3.846, 0.0, 4.76], [-7.693, -3.846, 4.76], [0.0, 0.0, 4.76], [-3.846, -7.693, 4.76], [-7.693, -7.693, 4.76], [-3.871, -1.935, 6.168], [-7.703, -9.602, 6.147], [-7.658, -1.938, 6.156], [-3.837, -9.612, 6.153], [-3.901, -5.772, 6.076], [-7.634, -5.772, 6.051], [-9.594, -5.858, 7.258], [-5.789, -5.784, 7.485], [-5.776, -9.568, 7.529], [-1.905, -1.987, 7.502], [-9.612, -9.558, 7.541], [-5.772, -1.909, 7.597], [-5.791, -11.527, 8.846], [-1.937, -4.121, 8.742], [-9.593, -11.453, 8.913], [-9.684, -7.552, 8.828], [-5.795, -3.904, 8.916], [-5.826, -7.657, 8.94], [-3.872, -4.555, 10.136], [-3.896, -7.116, 10.201], [-7.711, -4.386, 10.238], [-11.502, -11.417, 10.309], [-7.8, -7.388, 10.253], [-3.879, -0.164, 10.362], [-1.765, -2.056, 10.447], [-6.813, -10.161, 11.852], [-6.914, -1.488, 11.892], [-6.902, -5.88, 11.986], [-2.938, -8.406, 11.921], [-3.095, -3.567, 12.101], [-4.389, -5.773, 12.314], [-4.327, -1.392, 12.475], [-4.386, -10.485, 12.481], [-8.206, -3.568, 12.511], [-8.191, -8.153, 12.518], [-9.423, -10.59, 13.218], [-5.547, -8.14, 13.27], [-9.505, -5.902, 13.318], [-5.632, -3.594, 13.306], [-1.778, -1.229, 13.425], [-6.888, -10.467, 14.323], [-3.036, -8.212, 14.348], [-6.891, -5.889, 14.375], [-6.886, -1.297, 14.355], [-3.056, -3.594, 14.446], [-8.168, -8.216, 15.287], [-4.31, -10.486, 15.278], [-4.346, -1.267, 15.289], [-4.329, -5.9, 15.296], [-8.173, -3.593, 15.338], [-9.458, -10.509, 16.182], [-5.61, -8.196, 16.197], [-9.462, -5.906, 16.199], [-5.62, -3.587, 16.225], [-1.771, -1.267, 16.207], [-3.068, -3.591, 17.196], [-6.9, -1.273, 17.171], [-6.902, -10.504, 17.162], [-3.055, -8.201, 17.179], [-6.904, -5.903, 17.183], [-4.341, -1.276, 18.104], [-4.347, -10.507, 18.102], [-8.193, -8.203, 18.11], [-4.347, -5.899, 18.118], [-8.2, -3.591, 18.117], [-9.485, -5.902, 19.059], [-5.641, -3.593, 19.05], [-1.78, -1.275, 19.025], [-9.483, -10.503, 19.038], [-5.639, -8.205, 19.042], [-3.077, -3.598, 20.014], [-6.921, -1.278, 19.996], [-6.925, -10.499, 20.022], [-3.084, -8.209, 20.024], [-6.93, -5.896, 20.039]]}}], "notes_on_the_results": {"notes": ["in its cell the two crystals have mixed, so the interface isn't abrupt: the barrier there is that of the mixed layer found, and not of the contact's own crystal and face, and the interface energy includes the heat of that reaction, as far as this thin cell and short search let it go", "the search could add or remove atoms at the chemical potentials given, as if from a reservoir, and the interface energy includes what that gained; had the two crystals been their only source, with pure elements left over, the same cells would give 0.78 J/m², or less if those elements reacted in turn"]}, "run_times": ["structure search with the learned potential PET-MAD, 6 runs (112 to 177 atoms): 400 to 918 s each on 16 vCPUs (AMD EPYC).", "r²SCAN relaxation in our DFT code (173 atoms): 542 s on 16 vCPUs (Intel Xeon).", "r²SCAN single point in our DFT code (173 atoms): 1,475 s on 16 vCPUs (Intel Xeon)."]}